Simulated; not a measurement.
{"material": "amorphous Al₂Mg₂O₅ on monolayer MoTe₂", "family": "amorphous insulators on monolayer channels", "design": {"channel": "MoTe2", "host": "Al", "guest": "Mg", "share": 0.5, "nitrogen": 0}, "what": "one periodic stack of amorphous Al₂Mg₂O₅ and monolayer MoTe₂, with two interfaces", "formula": "Al38Mg38Mo12H8O99Te24", "method": "A stack is periodic, with one perfect trigonal prismatic sheet of 12 formula units between the two faces of a film of the insulator. The film was melted and quenched alone by the learned potential PET-MAD, with every mass set to 25 u, and four hydrogens on each face, which extra anions balance (two H₂O in an oxide). Restraints kept it within 21 Å, the anions apart, and each hydrogen on an anion near its face. That potential, with D3's dispersion, laid the sheet on the film and set the stack's height. Then r²SCAN+rVV10 relaxed its atoms for up to about eight steps at Γ, and r²SCAN at one other k-point lined up the sheet and the film's middle by the potentials at their atoms. The insulator's edges are medians over 6 cells of the glass alone, which PET-MAD quenched and r²SCAN relaxed. They are from PBE0 with 1/ε∞ of exact exchange, in one snapshot of PET-MAD's zero-point and 300 K vibrations. The sheet is cut from the 2H crystal, as r²SCAN+rVV10 relaxes that. Its edges are the free sheet's in HSE06, each moved as spin–orbit coupling moves r²SCAN's. The code is our DFT code, but for the crystal, the spin–orbit shifts and the glass's ε∞, which are VASP's.", "check_against_measurements": {"summary": "This method failed its check, against 20 barriers for holes by photoemission on MoS₂ and WS₂ of one or more layers. A change of insulator was 1.31 eV off (root mean square), where 0.5 was allowed and predicting no change gives 1.28. The values were 1.0 eV off, and the worst, one each of TiO₂ and ZnO, 2.5 eV. Three changes of channel on silica were 0.95 eV off, against 0.57. Six conduction edges by internal photoemission were from 0.4 eV too low to 1.4 eV too high. These figures are from before hydrogen was tethered to the anions in the melt. The channel's gap, which the barrier for electrons subtracts, is unchecked, as are the density, the permittivity and the bonds.", "properties": {}}, "caveats": ["The barriers rest on the dipoles of the film's faces, which the potential and the assumed amount of hydrogen set, and the standard errors leave that out. The potential feels no long-range field, and nothing keeps a film unpolarised. So a stack's barriers are for the film's middle, between faces whose own can differ by 2 eV. An insulator that is grown on a sheet may meet it quite differently, and its screening of the sheet's gap isn't included.", "A stack has a gap if r²SCAN gives it over 0.3 eV at its one k-point. The others are averaged in, and the mean is unsound if they are the majority.", "By our own rule, a cell is partly crystallised if its cations' strongest Bragg peak is over half a perfect crystal's. Glassy ones have 0.15 to 0.4 of it, and some lie between.", "The hybrid's gaps of these glasses can miss those of real films by about 2 eV either way. Silica's is 9.9 eV against a measured 8.9 (Afanas'ev and Stesmans, 2000).", "The quick quench leaves defects in some films, such as molecules of water, or silicon with under four anions."], "this_stack": {"electron_barrier_ev": 2.514, "hole_barrier_ev": 2.706, "r2scan_gap_at_one_k_point_ev": 1.306}, "mean_of_all_stacks": {"electron_barrier_ev": 2.152, "hole_barrier_ev": 3.067, "percent_with_a_gap": 100.0}, "partly_crystallised": false, "strongest_bragg_peak_of_the_cations": 0.19, "closest_pair_across_without_hydrogen": {"atoms": "Te–O", "angstrom": 3.04}, "hydrogens_on_no_anion": 0, "oxygens_with_two_or_more_hydrogens": 0, "quench_ps": 15.3, "structure_from_learned_potential": {"lattice_angstrom": [[12.271, 0.0, 0.0], [-6.135, 10.627, 0.0], [0.0, 0.0, 26.242]], "sites_fractional": [["Mo", 0.1716, 0.6509, 0.072], ["Te", 0.8384, 0.3171, 0.0032], ["Te", 0.8381, 0.3143, 0.1414], ["Mo", 0.3386, 0.9831, 0.0719], ["Te", 0.0032, 0.6482, 0.0039], ["Te", 0.0061, 0.6516, 0.1405], ["Mo", 0.1712, 0.1503, 0.072], ["Te", 0.8398, 0.8163, 0.0022], ["Te", 0.8388, 0.8177, 0.1396], ["Mo", 0.339, 0.4829, 0.0715], ["Te", 0.0061, 0.151, 0.0027], ["Te", 0.0037, 0.1487, 0.1403], ["Mo", 0.5037, 0.8153, 0.0694], ["Te", 0.1717, 0.4842, 0.0048], ["Te", 0.1713, 0.4826, 0.1397], ["Mo", 0.5034, 0.3149, 0.0735], ["Te", 0.1719, 0.9836, 0.0033], ["Te", 0.1718, 0.9836, 0.1402], ["Mo", 0.6744, 0.6499, 0.0708], ["Te", 0.3388, 0.316, 0.0037], ["Te", 0.3363, 0.3173, 0.1408], ["Mo", 0.8394, 0.9834, 0.0704], ["Te", 0.5057, 0.6475, 0.002], ["Te", 0.509, 0.6514, 0.137], ["Mo", 0.6713, 0.151, 0.0714], ["Te", 0.3361, 0.816, 0.0024], ["Te", 0.3398, 0.8161, 0.1396], ["Mo", 0.8389, 0.4818, 0.0732], ["Te", 0.5039, 0.1503, 0.0038], ["Te", 0.5042, 0.1479, 0.1412], ["Mo", 0.0051, 0.817, 0.0716], ["Te", 0.671, 0.478, 0.0053], ["Te", 0.6719, 0.4841, 0.141], ["Mo", 0.0036, 0.3152, 0.0719], ["Te", 0.6718, 0.9843, 0.0021], ["Te", 0.67, 0.9804, 0.1369], ["Mg", 0.0075, 0.7242, 0.5014], ["O", 0.828, 0.0692, 0.6311], ["Mg", 0.6486, 0.1029, 0.7904], ["O", 0.1422, 0.2873, 0.6345], ["Al", 0.024, 0.6361, 0.6052], ["Mg", 0.4984, 0.2554, 0.6239], ["Mg", 0.1036, 0.9358, 0.5879], ["O", 0.4654, 0.2047, 0.3686], ["O", 0.5244, 0.5171, 0.5001], ["O", 0.1899, 0.8086, 0.4734], ["O", 0.5958, 0.3149, 0.8762], ["O", 0.886, 0.2689, 0.3179], ["Mg", 0.6766, 0.762, 0.3371], ["O", 0.3855, 0.3301, 0.6485], ["O", 0.3819, 0.3166, 0.2803], ["O", 0.0632, 0.7623, 0.8139], ["Al", 0.1646, 0.5929, 0.6856], ["Al", 0.2069, 0.3208, 0.8401], ["Mg", 0.6067, 0.0444, 0.4814], ["Mg", 0.6085, 0.965, 0.3092], ["O", 0.0912, 0.5425, 0.6262], ["O", 0.0878, 0.8095, 0.3322], ["Mg", 0.8032, 0.9973, 0.4127], ["O", 0.03, 0.6062, 0.5413], ["O", 0.2458, 0.9079, 0.74], ["Al", 0.7179, 0.329, 0.8345], ["O", 0.9597, 0.1301, 0.3842], ["O", 0.8749, 0.6001, 0.6311], ["O", 0.017, 0.4513, 0.8025], ["Al", 0.7251, 0.5881, 0.834], ["O", 0.3475, 0.5924, 0.2386], ["O", 0.3048, 0.2728, 0.5549], ["O", 0.3599, 0.7656, 0.579], ["Al", 0.3501, 0.1689, 0.5271], ["Al", 0.0544, 0.6581, 0.3113], ["O", 0.4656, 0.7937, 0.314], ["O", 0.9989, 0.8861, 0.5264], ["Al", 0.3784, 0.2636, 0.3998], ["Mg", 0.478, 0.567, 0.7793], ["Al", 0.3964, 0.0457, 0.7397], ["Al", 0.6581, 0.2989, 0.5411], ["O", 0.27, 0.9701, 0.8452], ["O", 0.5482, 0.7816, 0.6482], ["Mg", 0.6935, 0.9001, 0.6112], ["Al", 0.2813, 0.3725, 0.5975], ["Al", 0.0372, 0.1121, 0.7675], ["Al", 0.8331, 0.8146, 0.5209], ["Mg", 0.0065, 0.1192, 0.613], ["O", 0.1691, 0.2132, 0.7293], ["O", 0.8515, 0.3544, 0.4182], ["O", 0.8052, 0.3951, 0.7065], ["Al", 0.8357, 0.1082, 0.6961], ["O", 0.476, 0.9824, 0.7719], ["O", 0.01, 0.5364, 0.3556], ["O", 0.734, 0.9422, 0.343], ["O", 0.9028, 0.0193, 0.7286], ["O", 0.3322, 0.4987, 0.445], ["O", 0.4804, 0.4275, 0.3915], ["O", 0.9792, 0.8307, 0.7256], ["O", 0.6248, 0.3054, 0.2742], ["O", 0.6308, 0.9573, 0.5519], ["Mg", 0.8892, 0.5338, 0.4054], ["Al", 0.8415, 0.2618, 0.4713], ["O", 0.9519, 0.6982, 0.4316], ["O", 0.3083, 0.4632, 0.8095], ["Mg", 0.268, 0.9006, 0.3132], ["O", 0.0331, 0.9368, 0.4105], ["Al", 0.48, 0.1861, 0.3012], ["O", 0.7885, 0.0993, 0.4651], ["Al", 0.8709, 0.7824, 0.4173], ["Mg", 0.3252, 0.3654, 0.4901], ["Al", 0.111, 0.2402, 0.3978], ["O", 0.5495, 0.7019, 0.3984], ["O", 0.9653, 0.2545, 0.7092], ["O", 0.6914, 0.3301, 0.6077], ["Al", 0.2518, 0.531, 0.3986], ["O", 0.7087, 0.1104, 0.722], ["O", 0.3595, 0.2252, 0.4638], ["Al", 0.3897, 0.6912, 0.6303], ["O", 0.5826, 0.4859, 0.799], ["Mg", 0.1029, 0.7953, 0.6954], ["O", 0.4579, 0.1436, 0.6855], ["O", 0.6876, 0.4046, 0.4883], ["O", 0.1982, 0.4017, 0.5439], ["O", 0.3525, 0.1515, 0.7717], ["O", 0.6809, 0.5739, 0.8973], ["O", 0.7784, 0.2286, 0.8402], ["O", 0.9089, 0.5877, 0.2725], ["O", 0.8072, 0.6578, 0.5269], ["O", 0.8326, 0.7738, 0.3532], ["Mg", 0.4729, 0.302, 0.8209], ["Al", 0.3235, 0.6601, 0.2921], ["O", 0.2593, 0.0164, 0.5507], ["Mg", 0.9969, 0.9131, 0.3337], ["O", 0.7572, 0.7874, 0.6752], ["Al", 0.0729, 0.2689, 0.514], ["O", 0.8234, 0.7386, 0.8134], ["O", 0.2848, 0.232, 0.8492], ["O", 0.2418, 0.2428, 0.3669], ["Mg", 0.3189, 0.2121, 0.7047], ["O", 0.7354, 0.2194, 0.5242], ["O", 0.5169, 0.5676, 0.7068], ["O", 0.6089, 0.5419, 0.6045], ["O", 0.0512, 0.2179, 0.814], ["Mg", 0.6858, 0.4375, 0.7513], ["Al", 0.2246, 0.8303, 0.7997], ["Mg", 0.2032, 0.5382, 0.7919], ["O", 0.5511, 0.0857, 0.3213], ["O", 0.6162, 0.2619, 0.7803], ["Al", 0.6795, 0.5422, 0.492], ["O", 0.0587, 0.6198, 0.7215], ["O", 0.8291, 0.8757, 0.4603], ["O", 0.5799, 0.1503, 0.437], ["O", 0.5165, 0.9264, 0.4062], ["Mg", 0.2766, 0.8651, 0.5448], ["O", 0.1231, 0.3572, 0.8876], ["O", 0.0142, 0.9758, 0.6388], ["O", 0.5029, 0.7133, 0.5068], ["O", 0.1047, 0.3874, 0.3922], ["Mg", 0.0283, 0.024, 0.4738], ["O", 0.984, 0.3422, 0.5046], ["O", 0.4975, 0.2137, 0.5525], ["Al", 0.4926, 0.6134, 0.4564], ["Mg", 0.4185, 0.4653, 0.3235], ["Al", 0.9119, 0.9007, 0.6897], ["Mg", 0.7275, 0.2238, 0.2859], ["O", 0.7353, 0.0763, 0.2584], ["Mg", 0.9628, 0.3005, 0.8431], ["O", 0.3241, 0.0691, 0.2854], ["O", 0.1673, 0.4684, 0.7184], ["Al", 0.3307, 0.842, 0.4409], ["Mg", 0.9613, 0.4048, 0.7296], ["Al", 0.467, 0.7778, 0.3813], ["Mg", 0.5394, 0.622, 0.5625], ["Mg", 0.7749, 0.6822, 0.6099], ["Al", 0.9619, 0.3738, 0.3664], ["Al", 0.522, 0.4771, 0.6586], ["Mg", 0.7176, 0.4848, 0.293], ["O", 0.3803, 0.5441, 0.6105], ["O", 0.1337, 0.2222, 0.4634], ["Mg", 0.2184, 0.1548, 0.297], ["O", 0.2749, 0.7216, 0.7994], ["O", 0.3202, 0.7108, 0.6859], ["Mg", 0.8014, 0.1017, 0.547], ["O", 0.8009, 0.4943, 0.8159], ["O", 0.4258, 0.9066, 0.4965], ["O", 0.0723, 0.0036, 0.8016], ["O", 0.3136, 0.5465, 0.3368], ["Al", 0.4876, 0.0598, 0.3865], ["O", 0.9751, 0.1206, 0.5413], ["O", 0.2119, 0.7112, 0.29], ["Al", 0.4848, 0.8302, 0.5349], ["O", 0.6131, 0.5762, 0.3152], ["Al", 0.9744, 0.8309, 0.7922], ["Al", 0.7635, 0.4506, 0.6514], ["Al", 0.2334, 0.0862, 0.8191], ["Mg", 0.9834, 0.5878, 0.7938], ["Mg", 0.6473, 0.2232, 0.7031], ["O", 0.0361, 0.0588, 0.2924], ["O", 0.3192, 0.9366, 0.3888], ["Mg", 0.0953, 0.4901, 0.551], ["Mg", 0.1257, 0.8486, 0.4094], ["Mg", 0.4221, 0.8045, 0.7508], ["Mg", 0.8993, 0.1009, 0.3125], ["Al", 0.6375, 0.538, 0.3782], ["O", 0.3115, 0.6988, 0.4102], ["Al", 0.1263, 0.3162, 0.6976], ["O", 0.547, 0.7529, 0.7598], ["O", 0.7267, 0.4629, 0.3689], ["O", 0.7079, 0.6268, 0.4334], ["O", 0.7332, 0.7961, 0.5702], ["O", 0.1206, 0.7974, 0.6197], ["Mg", 0.6529, 0.3184, 0.4178], ["O", 0.6203, 0.4192, 0.6838], ["Al", 0.6031, 0.7323, 0.7009], ["H", 0.9228, 0.6179, 0.2378], ["H", 0.4093, 0.3346, 0.2455], ["H", 0.3988, 0.6483, 0.212], ["H", 0.7308, 0.0527, 0.2232], ["H", 0.1626, 0.421, 0.9135], ["H", 0.2523, 0.9469, 0.8806], ["H", 0.6154, 0.3808, 0.9011], ["H", 0.724, 0.6487, 0.9176]]}, "structure_after_r2scan": {"lattice_angstrom": [[12.271, 0.0, 0.0], [-6.135, 10.627, 0.0], [0.0, 0.0, 26.242]], "sites_fractional": [["Mo", 0.2156, 0.6398, 0.0724], ["Te", 0.8819, 0.2904, 0.9998], ["Te", 0.8819, 0.289, 0.1432], ["Mo", 0.3976, 0.9583, 0.0705], ["Te", 0.0492, 0.6223, 0.0005], ["Te", 0.0501, 0.6239, 0.1438], ["Mo", 0.2146, 0.1386, 0.0708], ["Te", 0.882, 0.7892, 0.0004], ["Te", 0.8827, 0.7906, 0.1431], ["Mo", 0.3976, 0.4571, 0.072], ["Te", 0.0484, 0.1233, 0.9988], ["Te", 0.049, 0.1229, 0.1435], ["Mo", 0.5316, 0.7745, 0.072], ["Te", 0.2155, 0.4576, 0.0112], ["Te", 0.2124, 0.4535, 0.1345], ["Mo", 0.5339, 0.2746, 0.0716], ["Te", 0.2145, 0.9562, 0.0084], ["Te", 0.2152, 0.9574, 0.1337], ["Mo", 0.7146, 0.6395, 0.072], ["Te", 0.3836, 0.2917, 0.9999], ["Te", 0.3812, 0.2885, 0.1423], ["Mo", 0.8993, 0.9572, 0.0713], ["Te", 0.5472, 0.624, 0.0005], ["Te", 0.5478, 0.6232, 0.1435], ["Mo", 0.715, 0.1394, 0.0712], ["Te", 0.3812, 0.7899, 0.9999], ["Te", 0.382, 0.7941, 0.1428], ["Mo", 0.8989, 0.4568, 0.0724], ["Te", 0.5497, 0.1248, 0.9993], ["Te", 0.5479, 0.1233, 0.1428], ["Mo", 0.0333, 0.7737, 0.0716], ["Te", 0.7171, 0.4567, 0.0106], ["Te", 0.7158, 0.4575, 0.1347], ["Mo", 0.0312, 0.2718, 0.071], ["Te", 0.715, 0.9563, 0.009], ["Te", 0.7159, 0.9562, 0.1324], ["Mg", 0.0008, 0.7307, 0.5007], ["O", 0.8201, 0.0736, 0.6322], ["Mg", 0.6387, 0.1047, 0.7912], ["O", 0.1346, 0.2922, 0.6348], ["Al", 0.0156, 0.6414, 0.6054], ["Mg", 0.489, 0.259, 0.6235], ["Mg", 0.0941, 0.9404, 0.5888], ["O", 0.4581, 0.2076, 0.3679], ["O", 0.5178, 0.5266, 0.4989], ["O", 0.1838, 0.8157, 0.4726], ["O", 0.5867, 0.3159, 0.8771], ["O", 0.8765, 0.2715, 0.3168], ["Mg", 0.6694, 0.7678, 0.3372], ["O", 0.3778, 0.3352, 0.6489], ["O", 0.3384, 0.3471, 0.2709], ["O", 0.0546, 0.7664, 0.8149], ["Al", 0.1545, 0.5973, 0.6863], ["Al", 0.1979, 0.3252, 0.8413], ["Mg", 0.5993, 0.0518, 0.4825], ["Mg", 0.5998, 0.9666, 0.304], ["O", 0.0814, 0.5469, 0.6268], ["O", 0.0814, 0.8183, 0.3307], ["Mg", 0.795, 0.0031, 0.4122], ["O", 0.0254, 0.6151, 0.5413], ["O", 0.2345, 0.9137, 0.741], ["Al", 0.7082, 0.3312, 0.8348], ["O", 0.9534, 0.1338, 0.3839], ["O", 0.8655, 0.604, 0.6308], ["O", 0.0089, 0.4555, 0.8038], ["Al", 0.7171, 0.5901, 0.8362], ["O", 0.3381, 0.615, 0.2305], ["O", 0.3007, 0.2818, 0.5546], ["O", 0.3508, 0.7725, 0.5797], ["Al", 0.3421, 0.1749, 0.5273], ["Al", 0.0477, 0.6672, 0.3097], ["O", 0.4572, 0.7987, 0.3125], ["O", 0.9918, 0.8927, 0.5264], ["Al", 0.3696, 0.2648, 0.3994], ["Mg", 0.4699, 0.5723, 0.78], ["Al", 0.386, 0.0502, 0.7403], ["Al", 0.6508, 0.3063, 0.5411], ["O", 0.2622, 0.9755, 0.8458], ["O", 0.5384, 0.7852, 0.6479], ["Mg", 0.6855, 0.9051, 0.6117], ["Al", 0.2726, 0.3786, 0.5971], ["Al", 0.0288, 0.1171, 0.7683], ["Al", 0.8263, 0.8217, 0.5205], ["Mg", 0.9979, 0.1237, 0.6136], ["O", 0.1613, 0.2189, 0.7303], ["O", 0.8452, 0.3604, 0.4168], ["O", 0.7964, 0.3982, 0.7071], ["Al", 0.8278, 0.112, 0.6972], ["O", 0.4657, 0.9867, 0.772], ["O", 0.001, 0.5418, 0.3527], ["O", 0.7252, 0.9496, 0.3411], ["O", 0.8939, 0.023, 0.73], ["O", 0.3238, 0.504, 0.4429], ["O", 0.4738, 0.428, 0.3915], ["O", 0.9647, 0.8302, 0.7275], ["O", 0.6156, 0.3096, 0.2744], ["O", 0.6225, 0.9645, 0.5526], ["Mg", 0.8821, 0.5401, 0.4038], ["Al", 0.8334, 0.2675, 0.4704], ["O", 0.9464, 0.7047, 0.4303], ["O", 0.2995, 0.4681, 0.8109], ["Mg", 0.2603, 0.9124, 0.3112], ["O", 0.0287, 0.9439, 0.4103], ["Al", 0.4765, 0.1857, 0.3018], ["O", 0.7808, 0.1049, 0.4649], ["Al", 0.8651, 0.789, 0.4163], ["Mg", 0.3176, 0.3716, 0.4892], ["Al", 0.1043, 0.2469, 0.3969], ["O", 0.5399, 0.7073, 0.398], ["O", 0.9575, 0.2582, 0.71], ["O", 0.6829, 0.3356, 0.6078], ["Al", 0.2428, 0.5375, 0.3969], ["O", 0.7006, 0.114, 0.723], ["O", 0.3492, 0.2274, 0.4634], ["Al", 0.3793, 0.6958, 0.6305], ["O", 0.5744, 0.4915, 0.8009], ["Mg", 0.091, 0.7986, 0.6967], ["O", 0.4481, 0.1482, 0.6859], ["O", 0.6788, 0.4108, 0.4879], ["O", 0.1898, 0.4073, 0.5436], ["O", 0.3438, 0.1569, 0.7726], ["O", 0.6748, 0.5642, 0.9002], ["O", 0.7694, 0.2313, 0.8406], ["O", 0.9007, 0.5997, 0.2718], ["O", 0.7998, 0.6645, 0.526], ["O", 0.8279, 0.7857, 0.3523], ["Mg", 0.4641, 0.3065, 0.8223], ["Al", 0.3152, 0.6676, 0.289], ["O", 0.2513, 0.0234, 0.5523], ["Mg", 0.9932, 0.9249, 0.3338], ["O", 0.7473, 0.793, 0.6754], ["Al", 0.0646, 0.2752, 0.5134], ["O", 0.8157, 0.7426, 0.8181], ["O", 0.2758, 0.2364, 0.8506], ["O", 0.2364, 0.2513, 0.3657], ["Mg", 0.3118, 0.2189, 0.7055], ["O", 0.728, 0.2267, 0.5235], ["O", 0.5075, 0.5715, 0.7074], ["O", 0.5996, 0.5487, 0.6045], ["O", 0.0425, 0.2218, 0.8154], ["Mg", 0.6774, 0.4426, 0.7519], ["Al", 0.2158, 0.8356, 0.8005], ["Mg", 0.1949, 0.5435, 0.7927], ["O", 0.5427, 0.0862, 0.3208], ["O", 0.6071, 0.2659, 0.7805], ["Al", 0.6724, 0.5499, 0.4909], ["O", 0.0495, 0.6243, 0.7226], ["O", 0.8225, 0.8813, 0.4595], ["O", 0.5758, 0.1557, 0.4356], ["O", 0.5029, 0.9273, 0.4071], ["Mg", 0.2683, 0.8718, 0.5444], ["O", 0.1148, 0.3616, 0.8895], ["O", 0.0057, 0.9804, 0.6405], ["O", 0.491, 0.7197, 0.5072], ["O", 0.0967, 0.3931, 0.3897], ["Mg", 0.0235, 0.0308, 0.4731], ["O", 0.9764, 0.3491, 0.5034], ["O", 0.4901, 0.2185, 0.5518], ["Al", 0.4816, 0.6215, 0.4566], ["Mg", 0.4066, 0.4688, 0.3272], ["Al", 0.9019, 0.904, 0.691], ["Mg", 0.7195, 0.2278, 0.2844], ["O", 0.7158, 0.0806, 0.2524], ["Mg", 0.9539, 0.3045, 0.8442], ["O", 0.3191, 0.0857, 0.2837], ["O", 0.1578, 0.4731, 0.7191], ["Al", 0.3254, 0.8492, 0.4404], ["Mg", 0.9517, 0.4074, 0.7309], ["Al", 0.4565, 0.7818, 0.3798], ["Mg", 0.5299, 0.628, 0.5625], ["Mg", 0.7668, 0.687, 0.6088], ["Al", 0.9537, 0.3795, 0.3646], ["Al", 0.5141, 0.4824, 0.6589], ["Mg", 0.7107, 0.49, 0.2928], ["O", 0.3701, 0.5492, 0.6106], ["O", 0.1264, 0.2299, 0.4626], ["Mg", 0.2111, 0.1722, 0.293], ["O", 0.2666, 0.7271, 0.8], ["O", 0.3103, 0.7151, 0.6863], ["Mg", 0.7941, 0.1079, 0.5469], ["O", 0.792, 0.497, 0.8167], ["O", 0.4181, 0.9147, 0.4971], ["O", 0.0638, 0.0079, 0.8024], ["O", 0.3066, 0.5564, 0.335], ["Al", 0.4809, 0.0624, 0.3865], ["O", 0.968, 0.128, 0.5417], ["O", 0.2042, 0.7197, 0.2876], ["Al", 0.4759, 0.8379, 0.5358], ["O", 0.6031, 0.5804, 0.3154], ["Al", 0.9647, 0.8348, 0.7942], ["Al", 0.7554, 0.4548, 0.6521], ["Al", 0.2247, 0.0911, 0.8201], ["Mg", 0.9756, 0.592, 0.7948], ["Mg", 0.6385, 0.2259, 0.7036], ["O", 0.0286, 0.0675, 0.2907], ["O", 0.3115, 0.9436, 0.3877], ["Mg", 0.0879, 0.4963, 0.5507], ["Mg", 0.1199, 0.8543, 0.4084], ["Mg", 0.4127, 0.8091, 0.7511], ["Mg", 0.8932, 0.1067, 0.313], ["Al", 0.6293, 0.5414, 0.378], ["O", 0.301, 0.7035, 0.4093], ["Al", 0.1186, 0.3215, 0.6979], ["O", 0.5377, 0.7577, 0.7601], ["O", 0.7191, 0.4672, 0.3678], ["O", 0.7035, 0.6331, 0.4317], ["O", 0.7263, 0.8033, 0.5697], ["O", 0.1097, 0.8019, 0.621], ["Mg", 0.6449, 0.3239, 0.4174], ["O", 0.6134, 0.4264, 0.6843], ["Al", 0.5929, 0.7363, 0.7011], ["H", 0.9087, 0.65, 0.2422], ["H", 0.388, 0.3583, 0.2409], ["H", 0.3541, 0.5442, 0.234], ["H", 0.7234, 0.0566, 0.2184], ["H", 0.1571, 0.4262, 0.9147], ["H", 0.2528, 0.9576, 0.8819], ["H", 0.6103, 0.3861, 0.9004], ["H", 0.73, 0.631, 0.9229]]}, "definitions": "The barrier for holes is the channel's valence edge less the insulator's, and that for electrons is the insulator's conduction edge less the channel's. By our own rule, the glass's valence edge passes over one filled level for every 20 anions, which in oxides usually puts it 0.2 to 0.7 eV under the highest, and with nitrogen can put it further. Its conduction edge passes over up to as many empty levels that are spread over fewer than ten atoms.", "run_times": ["r²SCAN and HSE06 on the channel in our DFT code, 2 runs (3 to 12 atoms): 17 to 235 s each on 16 vCPUs (AMD EPYC, Intel Xeon).", "melt, quench and vibrations of the glass with PET-MAD, 6 runs (126 atoms): 1,269 to 2,663 s each on 4 vCPUs (AMD EPYC, Intel Xeon).", "r²SCAN relaxation of the glass in our DFT code, 6 runs (126 atoms): 90 to 244 s each on 16 vCPUs (AMD EPYC, Intel Xeon).", "levels of the glass in our DFT code, once with HSE06 and twice with dielectric-dependent PBE0, 6 runs (126 atoms): 185 to 324 s each on 16 vCPUs (AMD EPYC).", "melt and quench of the film with PET-MAD, 16 runs (183 atoms): 3,259 to 4,164 s each on 4 vCPUs (AMD EPYC).", "relaxation of the sheet on the film with PET-MAD and D3, 16 runs (219 atoms): 639 to 955 s each on 4 vCPUs (AMD EPYC).", "r²SCAN+rVV10 relaxation of the stack in our DFT code, 16 runs (219 atoms): 109 to 239 s each on 16 vCPUs (AMD EPYC, Intel Xeon)."]}